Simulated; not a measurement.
{"formula": "LuCoC2", "space_group": "Amm2", "property": "surface energy and work function", "of": {"face": "(1 1 1)", "terminations": ["C, with C at 0.76 Å and Lu at 0.86 Å beneath it as cut", "Co, with Lu at 0.29 Å beneath it as cut"]}, "method": {"name": "r²SCAN on a slab", "program": "dft", "known_error": "In our r²SCAN tests, work functions were 0.2 eV too low on average and up to 0.7 (37 faces of 16 crystals), and five elements' mean surface energies within 21% of measurement; compounds' are untested."}, "notes": ["The slab has no spin, so any moment that Co would take up at the face is left out.", "The surface stress is rough: in our test on one face of a metal, it went from 0.8 to 1.9 N/m with the mesh and the thickness.", "The cut breaks 21.9 Lu–C (2.57 to 2.59 Å), 16.4 Lu–Co (2.84 to 2.89 Å) and 5.5 Co–C (1.90 Å) bonds per nm², for the two new faces together.", "The slab's two sides differ, so its energy and stress are their means, and any pair of numbers is in the order of the terminations.", "The slab is bare and stoichiometric. A learned potential (PET-OMat) chose its cut and starting positions, from which r²SCAN relaxed it, with its middle held. A reconstruction may have been missed, and no other thickness was tried."], "caution": "The crystal's structure or ground state is in some doubt; see the notes after the results.", "structure": {"cell": {"a": 3.435, "b": 4.442, "c": 5.911}, "sites": [["Lu", "2a", 0, 0, 0], ["Co", "2b", 0.5, 0, 0.3833], ["C", "4e", 0.5, 0.1549, 0.6928]], "relaxed_in": "r²SCAN", "starting_structure": "a calculated one from the Materials Project", "slab": {"atoms": 24, "thickness_A": 14.8, "surface_cell": {"a": 3.7, "b": 5.05, "gamma": 78.2}}}, "values": {"mean_surface_energy_J_per_m2": 1.8, "work_function_eV": [4.01, 3.46], "mean_tensile_surface_stress_averaged_over_directions_N_per_m": 0.5, "outer_atoms_move_out_from_slab_middle_A": [{"C": -0.29}, {"Co": -0.13}]}, "ground_state": {"method": "r²SCAN", "program": "dft", "energy_above_hull_meV_per_atom": 0, "magnetic_order": "none"}, "notes_on_the_results": {"notes": ["The remaining notes are on the crystal's structure and ground state.", "Learned potentials relaxed some other structures of this formula and put them higher, and DFT didn't calculate them, so one may still be lower."]}, "run_times": {"this_property": ["The learned potential PET-OMat, first guess at the structure, which DFT may not use (4 atoms): 8 s on 4 vCPUs (Intel Xeon).", "The learned potential PET-OMat, screening and relaxations of candidate slabs, 3 runs (at most 112 atoms): from 40 s (1 face) to 3.6 min (12 faces) on 16 vCPUs, summing to 5.0 min.", "r²SCAN relaxation in a fixed cell, 4 runs (cell with vacuum): from 31 s (16 atoms, 110 k-points, 6 steps) to 68 s (32 atoms, 60 k-points, 6 steps) on 16 vCPUs (AMD EPYC), summing to 3.6 min.", "r²SCAN single point, 6 runs: from 15 s (8 atoms, 2,470 k-points) to 72 s (24 atoms, 165 k-points, cell with vacuum) on 16 vCPUs (AMD EPYC), summing to 4.5 min.", "r²SCAN single point, 2 runs (4 atoms): 60 s (4,560 k-points) and 97 s (4,455 k-points) on 4 vCPUs (Intel Xeon).", "Together these used 3.7 vCPU-hours.", "These runs were for 4 cuts of its faces together."]}}